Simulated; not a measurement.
{"formula": "ZnS", "space_group": "F-43m", "property": "sound speeds, the Debye temperature, and rough estimates of the thermal conductivity", "method": {"name": "Christoffel's equation for sound, starting from the crystal as relaxed in r²SCAN+rVV10", "program": "dft", "run_in": "r²SCAN+rVV10", "by_quantity": ["Debye temperature, longitudinal speed of sound, transverse speed of sound: r²SCAN+rVV10, from the elastic constants"], "in_general": "The elastic constants, from strained cells in the ground state's own method, give the speeds and the Debye temperature. Cahill's model gives the conductivity of a glass, and Slack's formula a rough one for the crystal, with no scattering calculated and the anharmonicity guessed from Poisson's ratio. In our test on 51 measured crystals, with r²SCAN's elastic constants, Slack's was typically off by a factor of 2.6, either way. The ground state's own program gives the stresses. Our own scripts fit the elastic constants to them, and apply the published formulas."}, "values": {"longitudinal_sound_speed_of_a_polycrystal_in_km/s": 5.54, "shear_sound_speed_of_a_polycrystal_in_km/s": 2.91, "Debye_mean_of_the_sound_speeds_in_km/s": 3.21, "highest_sound_speed_in_any_direction_in_km/s": 5.95, "lowest_sound_speed_in_any_direction_in_km/s": 2.25, "acoustic_impedance_of_a_polycrystal_in_MRayl": 23.2, "Debye_temperature_from_the_elastic_constants_in_K": 356, "least_lattice_thermal_conductivity_at_300_K_by_Cahill's_model_in_W/(m_K)": 0.79, "lattice_thermal_conductivity_at_300_K_by_Slack's_formula_in_W/(m_K)": 11.3}, "structure": {"cell": {"a": 5.369}, "sites": [["Zn", "4a", 0, 0, 0], ["S", "4c", 0.25, 0.25, 0.25]], "relaxed_in": "r²SCAN+rVV10", "starting_structure": "a measured one from the Crystallography Open Database"}, "notes_on_the_results": {"notes": ["Sound, from the elastic constants by the DFT code's r²SCAN+rVV10: in a polycrystal 5.54 km/s lengthwise and 2.91 in shear, from a bulk modulus of 81.3 GPa, a shear modulus of 35.3 GPa and a density of 4.18 g/cm³. Its acoustic impedance is 23.2 MRayl.", "The three waves' speeds in km/s are 5.12, 3.45 and 3.45 along a. Over all directions they range from 2.25 to 5.95.", "Debye temperature: 356 K, from a mean speed of 3.21 km/s, which is over the single crystal's directions and weights the slowest waves most.", "Cahill's model gives 0.79 W/(m K) at 300 K for the conductivity that its lattice would have as a glass, which is roughly the least that it could have.", "Slack's formula gives 11 W/(m K) at 300 K, for 2 atoms in the primitive cell and a Grüneisen parameter of 1.84, which is only guessed from Poisson's ratio, 0.31. No scattering of phonons was calculated."]}, "run_times": {"this_calculation": ["r²SCAN+rVV10 relaxation in a fixed cell for the elastic constants, 2 runs (2 atoms, 8×8×8 k-mesh, 3 steps): 13 to 43 s each on 4 vCPUs (Intel Xeon)."]}}